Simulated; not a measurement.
{"step": "Zn(C2H5)2* → Zn(C2H5)* + C2H5*", "covered_by": "Me-amd*, 5 in the cell, or 3.1 a nm²", "abbreviations": {"Me-amd": "N,N'-dimethylacetamidinate, C4H9N2"}, "face": "Ru(0001)", "about": "Part of a network of reactions for the thermal atomic layer deposition of Ru on itself. The slab was cut from the crystal at rev-vdW-DF2's lattice (a = 2.711, c = 4.276 Å), and is 6.4 Å thick, with its lowest 50% of atoms held. In rev-vdW-DF2's tests of this slab with Cl, CO and an adatom, a finer k-mesh than the energies' moved an energy of adsorption by up to 0.01 eV (0.5%), a wider cell (where the site was the same) by 0.01 eV (0.6%), and more held layers by 0.07 eV (3.3%), where the percentages are of those energies' mean size.", "method": "Plane-wave PAW DFT in our DFT code. rev-vdW-DF2 made the structures and vibrations, from starts that learned potentials proposed, and r²SCAN+rVV10, optB88-vdW and RPBE are single points on those structures. optB88-vdW is close kin to rev-vdW-DF2, so their agreement shows little. RPBE has no dispersion, so it binds large fragments too weakly, to the slab and to each other. A star marks what is adsorbed. Energies are electronic, with no zero-point energy unless they say so. PET-MAD ran with D3 dispersion. The slab is Ru100, with its lowest 50 atoms held, in a cell of 1.59 nm² by 25 Å, with a dipole correction. Its k-mesh is 2×2 shifted for structures and 3×3 shifted for energies, which are extrapolated from a Gaussian smearing of 0.2 eV. Each energy had a search for lower electronic states. rev-vdW-DF2's also tested for a magnet, and the other methods have spin only where it found one. In a bond or a structure the slab's atoms are marked (s) and the layer's (l), and z is from the slab's highest atom under the layer alone. Atoms count as bonded within 1.22 times the sum of their covalent radii plus 0.1 Å, and hollows of different stacking aren't told apart. Wavenumbers are with the slab held still, so by the reduced mass the stretch of a bond to one of its atoms is too low, by up to about half where that atom is much the lighter. The layer is held still too, so the stretch of a heavy atom's bond to one of its light atoms can be several times too low. The layer's copies are spectators, and whatever the equation names is added to them. Every structure has that same count, which stay whole on the slab but are arranged anew, and its energy is taken against the layer alone, as its own search arranged it, which needn't be the lowest way. What is added can squeeze the spectators into the rest of a small cell, which can cost more than on a wide face at this coverage. Only a metal atom that is added, bare or in a complex, may bond to spectators, and not if one of its ligands is their like. Any other bond to one counts as another species, and so as another step. Whether such a layer would form, or last at a process's temperature, isn't tested here. Each reactant and product is at its lowest found, in a cell of its own with the whole layer. But Zn(C2H5)2* was sought by landing the free molecule, so a lower form may lie behind a barrier. A path may pass through such a form, and the values still count from the given one.", "the_layer_alone_in_rev-vdW-DF2": {"copies_by_their_bonds": {"N to 1 Ru (×2)": 3, "N to 1 Ru; N to 2 Ru": 2}}, "search": "The learned potential PET-MAD began 18 scans and 40 guesses with the bonds half made, tried tops in 64 further arrangements of the spectators, and refined the lowest. DFT tried 3 of its lowest paths, and a lower one may exist. Moves between sites, of the spectators too, are taken to be faster than the step.", "known_errors": ["Against 15 barriers of small molecules on Ru, Rh, Ir and NiAl, derived from measurements (three are those of functionals that match molecular beams, one of them RPBE), the mean absolute error was 0.41 eV (46% of the mean size) in rev-vdW-DF2, 0.50 (55%) in r²SCAN+rVV10, 0.35 (39%) in optB88-vdW and 0.16 (18%) in RPBE. On average rev-vdW-DF2 put the 7 from the gas 0.56 eV (77%) too low, the 5 splittings on the surface 0.29 eV (31%) too low and the 3 recombinations 0.28 eV (22%) too high. In rev-vdW-DF2, 29 differences between them of over 0.2 eV (0.87 on average) were 58% off, and 86% had the right sign. So rev-vdW-DF2 missed our pass mark (0.2 eV and 25%, with differences under 50% off and 85% right in sign). RPBE met it. Trends between faces are barely tested. No measured case had a halogen, a precursor or a large ligand, or was on Mo or a silicide.", "In all 26 whole reactions that were checked against tabulated enthalpies (of metal halides, carbonyls and RuO₄), all four methods put the way from the gaseous precursor to the film too far uphill, by a mean 1.6 to 1.9 eV a molecule (47% to 57% of the mean size). Their spread doesn't show this error, and how it's shared among the steps is unknown.", "That check is of clean faces. Among spectators only two values were checked, water's binding among O on Ru and CO's barrier to burning among O on Rh (with 0.44 of a layer, against the measured 0.5), and the mean absolute error was 0.18 eV (20% of the mean size) in rev-vdW-DF2, 0.33 (37%) in r²SCAN+rVV10, 0.18 (21%) in optB88-vdW and 0.27 (30%) in RPBE. These are too few for a pass.", "A lower arrangement may exist. A fragment that is no step's reactant has seldom had such a start.", "Of 161 random states and tops on covered faces, a search twice as long from another seed found one lower by over 0.1 eV for 29 (18%), by 1.12 eV at most, and only a higher one for 25. It found one for 1 of the 2 that had none.", "In 14 random cases with no spin in the narrower cells, VASP's r²SCAN+rVV10 gave the saddles' heights over their two ends within 0.008 eV of this program's on average (1.0% of their mean size), and 0.04 eV at worst."], "outcome": "The top is a saddle that was converged on DFT's forces, with a negative curvature along its mode. DFT relaxations from its two sides gave the structures before and after it. Those could stop at 0.05 eV/Å, so either may be a shelf and no true minimum.", "top_above_the_reactants_eV": {"covered": {"rev-vdW-DF2": 0.07, "r²SCAN+rVV10": -0.01, "optB88-vdW": 0.11, "RPBE": 0.34, "range": "0.35 eV, 264% of their mean size (0.12 eV without RPBE)"}}, "top_above_the_free_molecule_eV": {"covered": {"rev-vdW-DF2": -0.65, "r²SCAN+rVV10": -1.17, "optB88-vdW": -0.73, "RPBE": 2.19, "range": "3.36 eV, 284% of their mean size (0.52 eV without RPBE)", "signs": "differ, but only by RPBE's"}, "clean": {"rev-vdW-DF2": -1.21, "r²SCAN+rVV10": -1.6, "optB88-vdW": -1.26, "RPBE": 0.18}}, "rise_of_the_top_from_the_clean_face_eV": {"rev-vdW-DF2": 0.56, "r²SCAN+rVV10": 0.43, "optB88-vdW": 0.53, "RPBE": 2.01, "range": "1.58 eV, 179% of their mean size (0.13 eV without RPBE)", "signs": "agree"}, "rates": {"about": "By transition-state theory, at kT/h over the highest in free energy of the top and the two sides, with no tunnelling, diffusion or count of equivalent paths. Where two fragments meet, a constant is per site, and is to be multiplied by both coverages. The adsorbate's atoms vibrate harmonically on a rigid slab, with imaginary modes and those under 50 cm⁻¹ raised to that, which understates the entropy of what is loosely bound. They leave out the layer's own vibrations and the entropy of its arrangements. The products apart have no energy here, so no rise to them is counted.", "°C": [200, 300, 400], "forward": {"rev-vdW-DF2_zero_point_change_to_the_top_eV": 0.01, "rev-vdW-DF2_prefactor_over_the_top_at_300_°C_per_s": "4.1e+11", "log10_rate_constant_per_s": {"rev-vdW-DF2": [10.7, 10.9, 11.0], "r²SCAN+rVV10": [11.6, 11.6, 11.6], "optB88-vdW": [10.3, 10.6, 10.7], "RPBE": [7.9, 8.5, 9.0], "range": [3.7, 3.1, 2.6], "range_without_RPBE": [1.3, 1.0, 0.9]}}, "from_the_gas": {"about": "Of an ideal gas that is trapped at every collision, and then either leaves or takes this step, on 15 sites a nm². It assumes a free way to where the path begins, which may be a ready hole in the layer, so the real chance may be orders of magnitude lower.", "collisions_per_site_and_s_at_10_Pa": [7300.0, 6600.0, 6100.0], "log10_chance_per_collision_if_the_way_in_is_free": {"rev-vdW-DF2": [-0.2, -0.9, -1.5], "r²SCAN+rVV10": [0.0, 0.0, 0.0], "optB88-vdW": [0.0, -0.4, -1.0], "RPBE": [-29.9, -25.7, -22.7], "range": [29.9, 25.7, 22.7], "range_without_RPBE": [0.2, 0.9, 1.5]}}}, "in_rev-vdW-DF2": {"apart": {"Zn(C2H5)2*": "Zn to 3 Ru", "C2H5*": "C to 1 Ru"}, "along_the_path": {"before": {"eV_against_the_top_on_the_structures_mesh": -0.03, "parting_Zn1–C2_Å": 2.09, "bonded": "Zn to 3 Ru"}, "top": {"eV_against_the_top_on_the_structures_mesh": 0.0, "parting_Zn1–C2_Å": 2.21, "bonded": "Zn to 3 Ru"}, "after": {"eV_against_the_top_on_the_structures_mesh": -0.74, "parting_Zn1–C2_Å": 4.33, "bonded": "Zn to 3 Ru; C to 3 Ru; H to 1 Ru (×2)"}}, "at_the_top": {"bonds_to_the_slab_Å": {"Zn1–Ru(s)": [2.54, 2.67, 2.85]}, "own_bonds_Å": {"Zn1–C2": 2.21, "C2–C5": 1.54, "Zn1–C9": 2.01, "C9–C12": 1.53}, "bader_charge_e": -0.23, "bader_charges_e": {"Zn1": 0.56, "C2": -0.28, "C5": 0.03, "C9": -0.27, "C12": 0.03}, "work_function_eV": {"the_layer_alone": 2.63, "with_it": 2.78}, "wavenumbers_cm-1": "40i 68 77 108 129 133 137 192 204 248 251 305 312 331 477 551 603 871 883 900 930 937 987 1082 1124 1204 1218 1341 1343 1349 1402 1431 1435 1442 1452 2817 2860 2881 2920 2939 2956 2970 2988 3010 3035", "to_the_nearest_spectators_Å": ["H8–H(l) 2.10", "H4–H(l) 2.15", "Zn1–H(l) 2.35"], "structure_Å": "Zn1 0.00 0.00 2.11; C2 -1.85 -1.16 2.48; H3 -1.75 -2.24 2.33; H4 -2.82 -0.86 2.02; C5 -1.94 -0.85 3.98; H6 -2.09 0.22 4.19; H7 -1.04 -1.15 4.53; H8 -2.80 -1.38 4.44; C9 0.81 0.84 3.75; H10 1.12 1.81 3.35; H11 0.02 1.04 4.50; C12 2.00 0.14 4.40; H13 2.75 -0.16 3.65; H14 2.52 0.77 5.15; H15 1.69 -0.78 4.93; Ru(s) -1.10 -0.87 -0.01; Ru(s) 1.63 -0.85 -0.08; Ru(s) 0.28 1.48 -0.09; H(l) -3.96 -2.96 3.69; H(l) -4.93 -0.54 2.24; H(l) 0.81 -1.84 3.33"}}, "notes": ["Some of the clean face's values are from a cell of another width.", "The clean face's top is no saddle.", "In RPBE the reactant lies above the free molecule at this structure, so barriers and rates from that state mean little there."], "doubts": ["The barrier to getting through the layer from the gas has no estimate here, and may be what limits this step."], "run_times": ["a search for a fragment's layers with the learned potential PET-MAD (220 atoms): 5,787 s on 16 vCPUs (AMD EPYC).", "anneals by molecular dynamics, and relaxations with a learned potential, and not DFT (175 atoms): 136 s on one shared H100.", "relaxations with a learned potential, and not DFT (175 atoms): 3 s on one shared H100.", "rev-vdW-DF2 relaxation of a slab in our DFT code, 4 runs (175 atoms): 212 to 501 s each on 16 vCPUs (AMD EPYC).", "rev-vdW-DF2 single point on a slab in our DFT code, with a search for lower electronic states, 3 runs (175 to 190 atoms): 58 to 3,455 s each on 16 vCPUs (AMD EPYC, Intel Xeon).", "a search for a fragment's poses with the learned potential PET-MAD (115 atoms): 1,882 s on 16 vCPUs (AMD EPYC).", "a search for a step's saddles with the learned potential PET-MAD, 2 runs (115 to 190 atoms): 3,094 to 3,169 s each on 16 vCPUs (AMD EPYC).", "a search for a fragment's poses among spectators with the learned potential PET-MAD (190 atoms): 4,563 s on 16 vCPUs (Intel Xeon).", "rev-vdW-DF2 search for a saddle and its ends in our DFT code, with the learned potential PET-MAD choosing the steps (190 atoms): 1,982 s on 16 vCPUs (AMD EPYC).", "r²SCAN+rVV10 single point on a slab in our DFT code, with a search for lower electronic states, 2 runs (175 to 190 atoms): 311 to 879 s each on 16 vCPUs (AMD EPYC, Intel Xeon).", "optB88-vdW single point on a slab in our DFT code, with a search for lower electronic states, 2 runs (175 to 190 atoms): 117 to 126 s each on 16 vCPUs (AMD EPYC).", "RPBE single point on a slab in our DFT code, with a search for lower electronic states, 2 runs (175 to 190 atoms): 86 to 138 s each on 16 vCPUs (AMD EPYC, Intel Xeon).", "rev-vdW-DF2 force constants of an adsorbate by finite differences in our DFT code, 3 runs (190 atoms): 1,081 to 2,995 s each on 16 vCPUs (AMD EPYC, Intel Xeon)."]}